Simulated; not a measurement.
{"formula": "K2ReOCl5", "space_group": "Pnma", "property": "spin–orbit splittings at the band edges", "method": {"name": "r²SCAN with spin–orbit coupling", "program": "dft", "known_error": "In our tests on 11 semiconductors with no atom heavier than tellurium, r²SCAN's split-off energies were typically 5% under the measured ones (in Carrier and Wei, arXiv:cond-mat/0403409), while its gaps are usually too narrow, and its spin splittings have had only one test against measurement (Sakano et al., arXiv:1205.3005)."}, "notes": ["The bands, and so the gap, were made self-consistent with spin–orbit coupling, with no atom moved.", "The crystal has an inversion, which with time reversal keeps every level twofold, so no band's spins are split."], "caution": "The crystal's structure or ground state is in some doubt; see the notes after the results.", "structure": {"cell": {"a": 12.973, "b": 9.917, "c": 6.657}, "sites": [["K", "8d", 0.1397, 0.0012, 0.1753], ["Re", "4c", 0.4042, 0.25, 0.1675], ["O", "4c", 0.0041, 0.25, 0.489], ["Cl", "4c", 0.2506, 0.25, 0.4004], ["Cl", "4c", 0.2739, 0.25, 0.9175], ["Cl", "4c", 0.4992, 0.25, 0.4743], ["Cl", "8d", 0.1087, 0.5107, 0.6871]], "relaxed_in": "r²SCAN+rVV10", "starting_structure": "a calculated one from the Materials Project"}, "values": {"r²SCAN_gap_without_the_coupling_eV": 1.03, "r²SCAN_gap_with_the_coupling_eV": 0.99, "valence_top_at": "Γ", "conduction_bottom_at": "Γ", "valence_spin_splitting_meV": 0, "valence_spin_splitting_coefficient_α_eV_Å": 0, "conduction_spin_splitting_meV": 0, "conduction_spin_splitting_coefficient_α_eV_Å": 0}, "ground_state": {"method": "r²SCAN+rVV10", "program": "dft", "energy_above_hull_meV_per_atom": 28, "magnetic_order": "none"}, "notes_on_the_results": {"notes": ["Without the coupling, neither edge is a threefold level that lies clear of the other bands, so no split-off energy is given.", "The remaining notes are on the crystal's structure and ground state.", "At its size, the gap in r²SCAN+rVV10 is typically 20 to 40% too narrow, by our tests, and can be under half the real one."]}, "run_times": {"this_property": ["r²SCAN single point (36 atoms, 12 k-points): 22 s on 4 vCPUs (AMD EPYC).", "r²SCAN single point (36 atoms, 48 k-points): 18 s on 16 vCPUs (AMD EPYC).", "r²SCAN single point with band energies, 2 runs (36 atoms, 12 k-points): 12 s (bands at 4 k-points) and 25 s (bands at 36 k-points) on 16 vCPUs (AMD EPYC).", "r²SCAN+SOC single point with band energies (36 atoms, 12 k-points, with a search for the band edges over many further k-points): 32 s on 16 vCPUs (AMD EPYC).", "Together these used 25 vCPU-minutes."]}}